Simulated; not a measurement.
{"reaction": "[Ti(H₂O)₆]³⁺ + H₂PO₄⁻ ⇌ [Ti(H₂PO₄)(H₂O)₅]²⁺ + H₂O", "what": "Binding of H₂PO₄⁻, to give Ti(III) with 1 × phosphate, at a net charge of +2", "ligand": {"name": "phosphate", "as_a_neutral_molecule": "H₃PO₄", "SMILES_without_its_movable_protons,_and_with_its_donors_numbered": "[O-:1]P([O-:2])([O-:3])=[O:4]"}, "about": "An equilibrium in water at 25 °C and infinite dilution, of the sort that decides what wet etches, cleans and polishes dissolve and keep in solution. A complex here has one central atom, and is given in its lowest form found, with whatever number of bound waters that has. Ions and ligands are crossed to fill series, so many of these species would really precipitate, polymerise or react further, or form too slowly to be seen, and none of that is considered.", "series": ["Binding of H₂PO₄⁻, to give M(III) with 1 × phosphate, at a net charge of +2", "Binding of L, with a charge of −1, to give Ti(III) with 1 × L, at a net charge of +2", "Binding of H₂PO₄⁻, to give Ti(III) with n × phosphate, at a net charge of +3 − n"], "method": {"solvent": "There are two models of the water, both inside a continuum. The fuller one gives each solute 12 explicit outer waters, beyond any that are bound to its centre. The other has no outer waters. The continuum has no hydrogen bonds, and hydrates small or highly charged ions too weakly, so without outer waters a reaction that neutralises charge is often too favourable by many powers of ten.", "structures": "The learned potential OrbMol-v2, with a cheap continuum and corrections from DFT, searched the number of bound waters, the donors, the protons' places, the shape and the conformation. The lowest forms were then relaxed in B3LYP-D4 by PySCF, in C-PCM water with SMD's radii, with def2-SVP on H to F, def2-TZVP on heavier atoms (less the main groups' f functions), and diffuse functions on N, chalcogens and halogens. They were ranked by their free energy in ωB97M-V, the main method, less 8 kJ/mol for each bound water, which is our estimate of its gain from outer waters. The lowest was given outer waters, as were any close second and any likely form with one or two more bound waters, which may last only among outer ones. The lowest of those was then taken, by that method and the potential's vibrations, or by DFT's own where those were in doubt. It's used in every method. The model with no outer waters uses the form from which that cluster was begun, which needn't be its own lowest. Except under its clusters, a species is described below as it is with no outer waters.", "outer_waters": "The learned potential searched about 250 arrangements of the outer waters on that form, and B3LYP-D4 relaxed the whole of the likeliest cluster in which the solute keeps its protons and ligands. Its vibrations are from one-sided differences of DFT's forces, less the potential's estimate of their anharmonic error. A solute X has the chemical potential of X(H₂O)₁₂, less that of (H₂O)₁₂ at a twelfth of the liquid's concentration. One minimum so stands for the liquid's many arrangements. Bound waters may come off as it relaxes, which leaves more than 12 outer ones, and those further ones are subtracted at water's own chemical potential. The solute's conformation isn't searched again among the waters, so it may keep an inner hydrogen bond that they would really open. A free ligand, or an ion with only water's ligands, usually has the mean of two or three independent searches. Any CCSD(T) value with outer waters is ωB97M-V's, plus what CCSD(T) changes in the reaction without them, in which each proton is for this counted as H₃O⁺ less H₂O. There is none if a species has another form among the waters.", "free_energies": "All methods share the terms for nuclear motion: a rigid rotor with B3LYP-D4's unscaled harmonic vibrations, from differences of its forces, with Grimme's free-rotor entropy for modes under about 100 cm⁻¹. Small imaginary wavenumbers, which waters' nearly free turns often give, count as real. The terms include the spin's multiplicity and the symmetry number, which for a complex and its clusters is that of its donors on the nearest ideal polyhedron, halved if it's chiral and its ligand isn't. A linear complex has the whole molecule's, if that is larger. Other forms, conformers and orbital degeneracy aren't counted. Solutes are at 1 mol/L, and water is the pure liquid.", "stand_ins": "So it searched again, with a closed-shell element standing in for the centre, for the outer waters of [Ti(H₂O)₆]³⁺, and for the outer waters of [Ti(H₂PO₄)(H₂O)₅]²⁺. DFT relaxed both results with the real element, and the second was taken if it was clearly lower or a new form.", "energies": "Final energies are single points by PySCF, in the def2-TZVPD basis with density fitting, in SMD's continuum of water at 25 °C, with SMD18's radii for Br and I and at least 2 Å for each metal. Elements past Kr have def2's scalar-relativistic core potentials, and there is no other relativity, no spin–orbit coupling and no counterpoise correction. The second continuum is C-PCM, with 1.2 times the van der Waals radii (1.32 Å for H, and at least 2.4 Å for metals) and no surface tensions. The values in a vacuum are on the same structures. There most ions with two or more negative charges don't bind their last electrons, which only the basis holds in. Open shells are unrestricted. Several fillings of the centre's open shell were tried where its levels lie close.", "water": "With outer waters, a water molecule's chemical potential is the step from (H₂O)₁₂ to (H₂O)₁₃, by the means of about 16 searches of each. Without them, it's that of one molecule in the continuum, at 55.34 mol/L.", "properties": "Charges, spins and Wiberg's bond orders are of ωB97M-V's orbitals in SMD, in intrinsic atomic orbitals that are built on the free atoms' Hartree–Fock orbitals. The frontier levels are that calculation's too, where the lowest empty one is often a diffuse state, and the dipole is about the centre of mass.", "tests": "Of 464 species that were searched again with twice the starts, 13 came out over 14 kJ/mol lower with outer waters, which is 2.5 powers of ten in a constant, and 13 as much higher. The largest fall was 25 kJ/mol. Of 925 searches of outer waters on ions that had several, 1 ended over 25 kJ/mol above their middle one, or the lower of two. Such a stray is left out, but wouldn't be noticed in a complex with a ligand, which nearly always has only one. In 189 reactions with no outer waters, ωB97M-V/def2-QZVPPD was 2.9 kJ/mol from the main method on average (4.2% of their free energies' mean size). In 189 reactions with no outer waters, ωB97M-V by Psi4 was 0.9 kJ/mol from the main method on average (1.3% of their free energies' mean size).", "runs": "The runs below include those on rival forms, whose warnings needn't apply to the forms that are used."}, "results": [{"model": "with 12 outer waters", "equation": "[Ti(H₂O)₆]³⁺ + H₂PO₄⁻ ⇌ [Ti(H₂PO₄)(H₂O)₅]²⁺ + H₂O", "known_error": "Against 553 binding constants that were measured, or follow from measured constants, ωB97M-V's values with 12 outer waters were 2.5 powers of ten off on average (50% of their mean size), with a mean error of +1.8. The other methods' average misses were: PBE0-D3(BJ) 3.3, r²SCAN-D4 2.9, CCSD(T) 2.5 (on 131). Between like-charged cases that differ only in the ion or the ligand, the 2741 changes were off by 67% of their measured mean size, and 92% of the 1754 of a power of ten or more had the right sign. Within one oxidation state, the 2708 changes were off by 67% of their measured mean size, and 92% of the 1736 of a power of ten or more had the right sign. The check of ωB97M-V, whose marks were 2 powers of ten, 50% and 85%, was missed. For the 270 with a ligand that we class, like this one, as binding by one donor, the mean error was +0.3, with a standard deviation of 1.9. For the 51 with this case's charges, the mean error was +0.3, with a standard deviation of 2.1. For the 30 with this ligand, the mean error was −0.5, with a standard deviation of 2.0. Too few have this ion to give an error for those.", "scatter": "Independent searches of one solute's outer waters scatter by about 6 kJ/mol, which here is a standard deviation of about 1.4 in the value.", "log₁₀ K of binding": {"ωB97M-V": 0.7, "PBE0-D3(BJ)": 0.5, "r²SCAN-D4": -0.8}, "agreement": "The 3 methods differ in sign, and span 1.5. They share the structures and the model of the water, whose errors aren't in that spread."}, {"model": "with no outer waters", "equation": "[Ti(H₂O)₆]³⁺ + H₂PO₄⁻ ⇌ [Ti(H₂PO₄)(H₂O)₅]²⁺ + H₂O", "known_error": "Against 553 binding constants that were measured, or follow from measured constants, ωB97M-V's values with no outer waters were 9.3 powers of ten off on average (185% of their mean size), with a mean error of +9.3. The other methods' average misses were: PBE0-D3(BJ) 10.0, r²SCAN-D4 10.1, LC-ωPBE-D3(BJ) 10.4, CCSD(T) 9.1 (on 188). Between like-charged cases that differ only in the ion or the ligand, the 2741 changes were off by 121% of their measured mean size, and 93% of the 1754 of a power of ten or more had the right sign. Within one oxidation state, the 2708 changes were off by 120% of their measured mean size, and 93% of the 1736 of a power of ten or more had the right sign. The check of ωB97M-V, whose marks were 2 powers of ten, 50% and 85%, was missed. For the 270 with a ligand that we class, like this one, as binding by one donor, the mean error was +6.9, with a standard deviation of 5.1. For the 51 with this case's charges, the mean error was +10.5, with a standard deviation of 5.4. For the 30 with this ligand, the mean error was +6.5, with a standard deviation of 3.8. Too few have this ion to give an error for those.", "log₁₀ K of binding": {"ωB97M-V": 9.9, "PBE0-D3(BJ)": 10.7, "r²SCAN-D4": 10.6, "LC-ωPBE-D3(BJ)": 10.0}, "agreement": "The 4 methods agree in sign, and span 0.8, or 8% of ωB97M-V's value. They share the structures and the model of the water, whose errors aren't in that spread.", "in_another_continuum": {"ωB97M-V in C-PCM": 15.6}}], "free_energy's_parts_kJ_per_mol": {"ωB97M-V energy in a vacuum": -1201.2, "ωB97M-V SMD solvation": 1116.2, "B3LYP-D4 nuclear motion, with spin and symmetry": 28.3, "total with no outer waters": -56.7, "ωB97M-V change to the model with outer waters": 52.9, "total with 12 outer waters": -3.8}, "species": [{"species": "[Ti(H₂O)₆]³⁺", "spin": "doublet", "spins_tried": ["doublet"], "ωB97M-V_⟨S²⟩": 0.751, "coordination_number": 6, "shape": "octahedral", "bonds_to_the_centre": [{"donor": "H₂O", "B3LYP-D4_lengths_Å": [2.049, 2.05, 2.05, 2.051, 2.058, 2.061], "ωB97M-V_bond_orders": [0.42, 0.42, 0.42, 0.42, 0.42, 0.42]}], "ωB97M-V_charges_e": {"Ti": 1.53, "H₂O, on average": 0.25}, "ωB97M-V_spin_on_the_centre": 0.99, "most_positive_proton": {"on": "O", "ωB97M-V_charge_e": 0.458, "B3LYP-D4_bond_length_Å": 0.973}, "ωB97M-V_levels_eV": {"highest filled": -10.042, "lowest empty": -0.329}, "ωB97M-V_dipole_D": 1.3, "ωB97M-V_SMD_solvation_energy_kJ_per_mol": -1933.4, "B3LYP-D4_zero_point_energy_kJ_per_mol": 383.9, "symmetry_number": 24, "searched": {"relaxations by the learned potential": 396, "constitutions ranked by DFT": 10, "forms that DFT began to relax": 12}, "other_forms": [{"form": "[Ti(H₂O)₇]³⁺", "spin": "doublet", "shape": "capped trigonal prismatic", "donors": {"H₂O": 7}, "free_energy_above_it_with_no_outer_waters_kJ_per_mol": {"ωB97M-V": 19.2, "PBE0-D3(BJ)": 24.2, "r²SCAN-D4": 16.5, "LC-ωPBE-D3(BJ)": 26.6}}], "forms_compared_with_outer_waters": {"about": "Each is from its own search, and as DFT left it. Their free energies are by ωB97M-V and the learned potential's vibrations, and are unsure by about 10 kJ/mol. ", "forms": [{"form": "[Ti(H₂O)₆]³⁺", "spin": "doublet", "shape": "octahedral", "donors": {"H₂O": 6}, "free_energy_kJ_per_mol": 0}, {"form": "[Ti(H₂O)₇]³⁺", "spin": "doublet", "shape": "capped trigonal prismatic", "donors": {"H₂O": 7}, "free_energy_kJ_per_mol": 13}]}, "its_clusters_with_outer_waters": [{"hydrogen_bonds_given_to_the_outer_waters": 11, "hydrogen_bonds_taken_from_them": 0, "ωB97M-V_charge_on_them_e": 0.97, "B3LYP-D4_bonds_to_the_centre_Å": {"H₂O": [2.027, 2.053, 2.065, 2.067, 2.072, 2.082]}, "ωB97M-V_chemical_potential_less_that_with_no_outer_waters_kJ_per_mol": -77.7}, {"hydrogen_bonds_given_to_the_outer_waters": 12, "hydrogen_bonds_taken_from_them": 2, "ωB97M-V_charge_on_them_e": 0.96, "B3LYP-D4_bonds_to_the_centre_Å": {"H₂O": [2.046, 2.059, 2.069, 2.07, 2.08, 2.103]}, "ωB97M-V_chemical_potential_less_that_with_no_outer_waters_kJ_per_mol": -73.4}]}, {"species": "H₂PO₄⁻", "spin": "singlet", "the_ligands'_movable_protons_are_on": {"phosphoryl O": 2}, "most_positive_proton": {"on": "O", "ωB97M-V_charge_e": 0.425, "B3LYP-D4_bond_length_Å": 0.972}, "ωB97M-V_most_negative_donor's_charge_e": -1.15, "ωB97M-V_levels_eV": {"highest filled": -10.237, "lowest empty": 0.925}, "ωB97M-V_dipole_D": 7.3, "ωB97M-V_SMD_solvation_energy_kJ_per_mol": -314.3, "B3LYP-D4_zero_point_energy_kJ_per_mol": 95.9, "symmetry_number": 1, "searched": {"relaxations by the learned potential": 176, "constitutions ranked by DFT": 1, "forms that DFT began to relax": 2}, "its_clusters_with_outer_waters": [{"hydrogen_bonds_given_to_the_outer_waters": 2, "hydrogen_bonds_taken_from_them": 7, "ωB97M-V_charge_on_them_e": -0.21, "ωB97M-V_chemical_potential_less_that_with_no_outer_waters_kJ_per_mol": -25.5}, {"hydrogen_bonds_given_to_the_outer_waters": 2, "hydrogen_bonds_taken_from_them": 8, "ωB97M-V_charge_on_them_e": -0.24, "ωB97M-V_chemical_potential_less_that_with_no_outer_waters_kJ_per_mol": -30.9}, {"hydrogen_bonds_given_to_the_outer_waters": 2, "hydrogen_bonds_taken_from_them": 6, "ωB97M-V_charge_on_them_e": -0.21, "ωB97M-V_chemical_potential_less_that_with_no_outer_waters_kJ_per_mol": -27.9}]}, {"species": "[Ti(H₂PO₄)(H₂O)₅]²⁺", "spin": "doublet", "spins_tried": ["doublet"], "ωB97M-V_⟨S²⟩": 0.751, "coordination_number": 6, "shape": "octahedral", "opposite_each_other": ["H₂O and H₂O", "H₂O and H₂O", "H₂O and phosphoryl O of H₂PO₄"], "bonds_to_the_centre": [{"donor": "phosphoryl O of H₂PO₄", "B3LYP-D4_lengths_Å": [1.906], "ωB97M-V_bond_orders": [0.71]}, {"donor": "H₂O", "B3LYP-D4_lengths_Å": [2.063, 2.066, 2.104, 2.105, 2.145], "ωB97M-V_bond_orders": [0.41, 0.4, 0.36, 0.35, 0.33]}], "ωB97M-V_charges_e": {"Ti": 1.48, "H₂PO₄": -0.53, "H₂O, on average": 0.21}, "ωB97M-V_spin_on_the_centre": 0.99, "the_ligands'_movable_protons_are_on": {"phosphoryl O": 2}, "most_positive_proton": {"on": "O", "ωB97M-V_charge_e": 0.452, "B3LYP-D4_bond_length_Å": 0.972}, "ωB97M-V_levels_eV": {"highest filled": -9.498, "lowest empty": 0.135}, "ωB97M-V_dipole_D": 28.01, "ωB97M-V_SMD_solvation_energy_kJ_per_mol": -1100.8, "B3LYP-D4_zero_point_energy_kJ_per_mol": 427.1, "symmetry_number": 4, "searched": {"relaxations by the learned potential": 220, "constitutions ranked by DFT": 21, "forms that DFT began to relax": 9}, "other_forms": [{"form": "[Ti(H₂PO₄)(H₂O)₆]²⁺", "spin": "doublet", "shape": "pentagonal bipyramidal", "donors": {"phosphoryl O of H₂PO₄": 1, "H₂O": 6}, "the_ligands'_movable_protons_are_on": {"phosphoryl O": 2}, "free_energy_above_it_with_no_outer_waters_kJ_per_mol": {"ωB97M-V": 18.8, "PBE0-D3(BJ)": 23.8, "r²SCAN-D4": 16.0, "LC-ωPBE-D3(BJ)": 26.1}}], "B3LYP-D4_harmonic_wavenumbers_cm⁻¹": "39 66 84 104 114 127 136 138 157 171 177 186 190 196 202 212 217 228 266 276 284 294 333 353 364 382 390 417 425 438 456 471 486 550 556 563 582 595 603 765 835 887 992 1033 1063 1252 1568 1570 1574 1577 1592 3554 3647 3723 3727 3729 3733 3748 3783 3797 3808 3809 3809", "B3LYP-D4_atoms_Å": "Ti 0.000 0.000 0.000; O -1.350 0.680 1.160; P -2.621 0.263 1.929; O -2.060 -0.952 2.809; O -3.623 -0.367 0.869; O -3.309 1.301 2.715; O 0.295 -1.547 1.456; O 1.603 1.042 0.775; O 1.422 -1.079 -1.116; O -1.399 -1.184 -1.033; O -0.170 1.450 -1.462; H -2.696 -1.384 3.406; H -3.179 -0.882 0.166; H -0.443 -1.609 2.101; H 0.449 -2.447 1.126; H 1.994 1.835 0.371; H 2.265 0.649 1.368; H 1.220 -1.949 -1.499; H 2.363 -1.081 -0.870; H -1.694 -0.949 -1.930; H -1.340 -2.154 -1.000; H -0.593 1.310 -2.326; H 0.421 2.218 -1.542", "forms_compared_with_outer_waters": {"about": "Each is from its own search, and as DFT left it. Their free energies are by ωB97M-V and the learned potential's vibrations, and are unsure by about 10 kJ/mol. ", "forms": [{"form": "[Ti(H₂PO₄)(H₂O)₅]²⁺", "spin": "doublet", "shape": "octahedral", "donors": {"phosphoryl O of H₂PO₄": 1, "H₂O": 5}, "the_ligands'_movable_protons_are_on": {"phosphoryl O": 2}, "free_energy_kJ_per_mol": 0}, {"form": "[Ti(H₂PO₄)(H₂O)₆]²⁺", "spin": "doublet", "shape": "pentagonal bipyramidal", "donors": {"phosphoryl O of H₂PO₄": 1, "H₂O": 6}, "the_ligands'_movable_protons_are_on": {"phosphoryl O": 2}, "free_energy_kJ_per_mol": 24}]}, "its_clusters_with_outer_waters": [{"hydrogen_bonds_given_to_the_outer_waters": 10, "hydrogen_bonds_taken_from_them": 1, "ωB97M-V_charge_on_them_e": 0.85, "B3LYP-D4_bonds_to_the_centre_Å": {"phosphoryl O of H₂PO₄": [1.941], "H₂O": [2.044, 2.067, 2.078, 2.132, 2.163]}, "ωB97M-V_chemical_potential_less_that_with_no_outer_waters_kJ_per_mol": -59.8}], "the_first_cluster's_B3LYP-D4_atoms_Å": "Ti 0.000 0.000 0.000; O -1.016 0.881 1.400; P -2.209 0.535 2.316; O -1.666 -0.716 3.130; O -3.366 -0.002 1.362; O -2.729 1.618 3.179; O 0.342 -1.585 1.432; O 1.819 0.850 0.491; O 0.947 -1.220 -1.338; O -1.814 -0.841 -0.739; O -0.203 1.510 -1.414; H -2.278 -1.117 3.831; H -2.996 -0.423 0.543; H -0.269 -1.493 2.195; H 0.234 -2.528 1.100; H 2.234 1.408 -0.216; H 2.496 0.254 0.906; H 0.543 -1.711 -2.106; H 1.909 -1.477 -1.259; H -2.094 -0.387 -1.586; H -1.857 -1.823 -0.912; H -0.858 1.341 -2.142; H 0.642 1.874 -1.773; O 2.405 2.180 -1.766; H 2.812 3.055 -1.853; H 3.000 1.540 -2.242; O -1.402 -0.910 -5.127; H -2.106 -1.324 -5.652; H -0.842 -0.450 -5.773; O 3.150 -1.169 1.595; H 3.689 -1.186 2.423; H 2.256 -1.502 1.814; O -4.504 2.016 -3.200; H -4.598 2.500 -4.036; H -5.293 1.452 -3.156; O -1.751 -3.430 -1.387; H -1.243 -3.278 -2.223; H -2.552 -3.919 -1.629; O 3.518 -1.765 -1.006; H 3.821 -2.670 -1.174; H 3.550 -1.634 -0.024; O -3.218 -1.738 4.957; H -3.924 -2.287 4.578; H -2.740 -2.331 5.560; O -0.131 -2.578 -3.370; H 0.479 -3.169 -3.837; H -0.555 -2.012 -4.062; O 3.989 0.277 -2.838; H 3.882 -0.471 -2.206; H 3.677 -0.067 -3.689; O 0.014 -4.063 0.594; H 0.819 -4.430 0.197; H -0.624 -3.962 -0.153; O -2.183 0.597 -2.939; H -1.974 0.115 -3.770; H -3.022 1.098 -3.087; O 4.733 -1.159 3.822; H 4.342 -0.685 4.574; H 4.932 -2.043 4.169"}], "run_times": ["a search by a learned potential (OrbMol-v2, with a cheap continuum), with single points by B3LYP-D4 in C-PCM water in PySCF, 4 runs (3 to 22 atoms): 18 to 247 s each on 8 vCPUs (AMD EPYC).", "relaxation of the likeliest forms by B3LYP-D4 in C-PCM water, in PySCF, 2 runs (22 atoms): 957 to 1,148 s each on 8 vCPUs (AMD EPYC, Intel Xeon).", "a search by a learned potential (OrbMol-v2, with a cheap continuum), with single points and forces by B3LYP-D4 in C-PCM water in PySCF (22 atoms): 231 s on 8 vCPUs (AMD EPYC).", "relaxation of the likeliest forms by B3LYP-D4 in C-PCM water, in PySCF, 2 runs (3 to 7 atoms): 17 to 50 s each on 4 vCPUs (AMD EPYC).", "vibrations by B3LYP-D4 in C-PCM water, in PySCF, 2 runs (3 to 7 atoms): 5 to 67 s each on 4 vCPUs (AMD EPYC).", "def2-TZVPD single points in PySCF, in four functionals in SMD water, and in ωB97M-V also in C-PCM and a vacuum, 10 runs (3 to 23 atoms): 11 to 1,668 s each on 4 vCPUs (AMD EPYC, Intel Xeon).", "vibrations by B3LYP-D4 in C-PCM water, in PySCF, 4 runs (19 to 26 atoms): 413 to 1,444 s each on 16 vCPUs (AMD EPYC, Intel Xeon).", "a search of outer waters by a learned potential (OrbMol-v2, with a cheap continuum), 9 runs (43 to 62 atoms): 651 to 1,541 s each on 32 vCPUs (AMD EPYC, Intel Xeon).", "relaxation with outer waters by B3LYP-D4 in C-PCM water, in PySCF, 11 runs (43 to 58 atoms): 320 to 2,531 s each on 16 vCPUs (AMD EPYC, Intel Xeon).", "a search of outer waters by a learned potential (OrbMol-v2, with a cheap continuum), with a closed-shell stand-in for the centre, 6 runs (55 to 62 atoms): 981 to 1,801 s each on 32 vCPUs (AMD EPYC, Intel Xeon).", "def2-TZVPD single points in PySCF, in three functionals in SMD water, 5 runs (43 to 55 atoms): 411 to 2,302 s each on 16 vCPUs (AMD EPYC, Intel Xeon).", "def2-TZVPD single points in PySCF, in three functionals in SMD water, 4 runs (58 to 62 atoms): 938 to 2,631 s each on 32 vCPUs (AMD EPYC, Intel Xeon).", "vibrations with outer waters by B3LYP-D4 in C-PCM water, in PySCF, 14 runs (43 to 59 atoms): 1,238 to 2,980 s each on 32 vCPUs (AMD EPYC, Intel Xeon).", "a search by a learned potential (OrbMol-v2, with a cheap continuum), with single points and forces by B3LYP-D4 in C-PCM water in PySCF (26 atoms): 1,054 s on 16 vCPUs (AMD EPYC).", "relaxation of the likeliest forms by B3LYP-D4 in C-PCM water, in PySCF (26 atoms): 1,655 s on 16 vCPUs (AMD EPYC).", "def2-TZVPD single points in PySCF, in four functionals in SMD water, and in ωB97M-V also in C-PCM and a vacuum (26 atoms): 840 s on 8 vCPUs (Intel Xeon).", "relaxation with outer waters by B3LYP-D4 in C-PCM water, in PySCF, 4 runs (59 to 62 atoms): 1,481 to 2,036 s each on 32 vCPUs (AMD EPYC, Intel Xeon)."]}